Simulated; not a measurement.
{"formula": "NaNbS6", "space_group": "Cc", "property": "piezoelectric response", "method": {"name": "r²SCAN, from the Berry phases and stresses of strained cells, the Born charges and the vibrations at Γ, at 0 K", "program": "dft", "known_error": "In our tests of r²SCAN on three crystals like wurtzite, d₃₃ was 2 to 20% from the measured one, and a soft crystal's coefficients, or those whose electrons' and atoms' parts largely cancel, can be much further off."}, "notes": ["The coefficients are the independent ones of one domain, in Voigt's notation, with x along a and y in the plane of a and b. e is for a held strain, and d for a free crystal. Both change sign in the inverted crystal.", "The remaining notes are on the crystal's structure and ground state.", "The gap in r²SCAN is typically 20 to 30% too narrow, by our tests."], "structure": {"cell": {"a": 7.547, "b": 12.801, "c": 7.237, "beta": 97.36}, "sites": [["Na", "4a", 0, 0.1685, 0], ["Nb", "4a", 0.0086, 0.4862, 0.2526], ["S", "4a", 0.1035, 0.3618, 0.517], ["S", "4a", 0.1598, 0.3907, 0.0101], ["S", "4a", 0.2576, 0.0268, 0.4687], ["S", "4a", 0.3117, 0.1402, 0.2825], ["S", "4a", 0.3347, 0.4707, 0.1999], ["S", "4a", 0.401, 0.1943, 0.826]], "relaxed_in": "r²SCAN", "starting_structure": "a calculated one from the Materials Cloud three-dimensional crystals database, as copied in the data set Massive Atomic Diversity"}, "values": {"largest_longitudinal_e_C_per_m2": 0.35, "largest_longitudinal_d_pC_per_N": 25.2, "largest_shear_d_pC_per_N": 32.4, "size_of_hydrostatic_d_pC_per_N": 6.3, "largest_longitudinal_g_mV_m_per_N": 290, "largest_thickness_coupling_k2_percent": 5.1, "largest_shear_thickness_coupling_k2_percent": 7.2, "largest_clamped_film_e31f_C_per_m2": 0.39, "largest_harvesting_figure_GPa": 1.9, "e_C_per_m2": {"e11": -0.25, "e12": 0.05, "e13": 0.1, "e15": 0.14, "e24": -0.05, "e26": 0.01, "e31": 0.22, "e32": -0.01, "e33": 0.01, "e35": -0.02}, "d_pC_per_N": {"d11": -20.1, "d12": 10.9, "d13": 5.0, "d15": 14.3, "d24": -4.1, "d26": -0.2, "d31": 14.0, "d32": -7.2, "d33": -2.3, "d35": -5.1}, "elastic_constants_GPa": {"C11": 28.3, "C12": 16.5, "C13": 18.2, "C22": 30.3, "C23": 13.8, "C33": 69.9, "C44": 11.6, "C55": 16.2, "C66": 11.2, "C15": 3.4, "C25": -1.1, "C35": -2.1, "C46": -3.2}}, "ground_state": {"method": "r²SCAN", "program": "dft", "energy_above_hull_meV_per_atom": 0, "magnetic_order": "none"}, "notes_on_the_results": {"notes": ["The longitudinal e is largest in size along (x, y, z) = (−0.93, 0.00, 0.37), at +0.35 C/m². Of that, +0.12 comes from the electrons with the atoms held, and +0.23 from the atoms' shifts, to which the vibration at 84 cm⁻¹ (48% S and 46% Na, by kinetic energy) gives +0.19.", "A plate's most nearly longitudinal thickness vibration has a coupling k² of up to 5.1%, with the plate's normal along (x, y, z) = (−0.98, 0.00, 0.20). Along it, the static permittivity with the cell held is 8.4, and the stiffness against stretching is 28 GPa. A shear thickness vibration's k² is up to 7.2%, with the normal along (x, y, z) = (−0.70, 0.46, 0.55). Its motion is along (x, y, z) = (0.77, 0.61, 0.21), with an e of 0.22 C/m² in size and a stiffness at zero field of 7.4 GPa. The static permittivity along that normal is 9.3.", "In a film that its substrate holds in the plane, the transverse coefficient e₃₁,f, which is the charge on its faces for a stretch in the plane, is up to 0.39 C/m² in size, with the film's normal along (x, y, z) = (−0.97, 0.00, 0.23). With that normal, e₃₁,f is −0.39 C/m² for a stretch along (x, y, z) = (0.23, 0.00, 0.97), against −0.26 for one across that. Of the −0.39, −0.06 comes from the electrons with the atoms held, and −0.33 from the atoms' shifts. The harvesting figure e₃₁,f²/ε is up to 1.9 GPa, with the normal along (x, y, z) = (−0.98, 0.00, 0.21), where the film's relative permittivity is 8.9.", "In size, the largest longitudinal d is 25.2 pC/N, along (x, y, z) = (−0.95, 0.00, 0.33). The largest voltage coefficient g of a plate with electrodes on its faces, which is d over the free crystal's permittivity, both along its normal, is 290 mV m/N, along (x, y, z) = (−0.97, 0.00, 0.25). The largest shear coefficient of any cut is 32.4 pC/N in size, with the field along (x, y, z) = (−0.66, 0.46, 0.59), and the shear in a plane that contains the field. The hydrostatic coefficient, which is the polarisation that an equal pressure on all sides gives, is 6.3 pC/N in size."]}, "run_times": {"this_property": ["r²SCAN DFPT Γ-point phonons, permittivity and Born charges with their ground state (16 atoms, 60 k-points, further k-points of its own for the field's response): 1.7 min on 16 vCPUs (Intel Xeon).", "r²SCAN single point with Berry-phase polarisation, 9 runs (16 atoms, 5×5×5 k-mesh): 10 to 24 s each on 16 vCPUs (Intel Xeon), summing to 2.6 min.", "Together these used 69 vCPU-minutes."]}}